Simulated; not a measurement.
{"formula": "YRh2Ga3", "space_group": "P6/mmm", "property": "optical response and colour of a metal", "method": {"name": "r²SCAN", "program": "dft", "known_error": "In our tests on 21 metals, its reflectance near 633 nm missed the measured one by 4 percentage points in the median, but by 19 to 28 in copper, TiN and AuAl₂, and in an earlier test by 38 in VN."}, "notes": ["The spectrum is that of independent particles, without local fields or spin–orbit coupling. The free electrons' damping isn't calculated, but taken as 0.1 eV. The transitions between bands are smeared by 0.1 eV, and their lifetimes, which would smooth peaks and dips, are left out.", "A reflectance is a flat surface's at normal incidence, and the colour is that of its mirror reflection in daylight. They and ε are means over polarisations. The film is free-standing and has that mean ε, and the sunlight is AM1.5G. The sphere is far smaller than the wavelength, and a value for a range is a mean over photon energy. The dip is the lowest clear local minimum from 390 to 750 nm, and its place is only rough.", "The lowest plasmon is taken as the first energy at which ε₁ rises through zero with an ε₂ under 2, or under 5 if that zero is sharp. The strongest peak of energy loss can lie far higher. Over 8 eV ε₁ often grazes zero, so the plasmon can be many eV wide, and another zero could have counted. Its energy hasn't been tested against measurement."], "structure": {"cell": {"a": 5.345, "c": 4.098}, "sites": [["Y", "1a", 0, 0, 0], ["Rh", "2c", "1/3", "2/3", 0], ["Ga", "3g", 0.5, 0, 0.5]], "relaxed_in": "r²SCAN", "starting_structure": "a calculated one from the Alexandria database"}, "values": {"unscreened_plasma_energy_of_free_electrons_eV": 4.46, "least_unscreened_plasma_energy_over_polarisations_eV": 3.6, "polarisation_of_plasmon_and_onset": "along c", "lowest_plasmon_eV": 15.03, "interband_onset_eV": null, "reflectance_percent": {"450 nm": 38, "550 nm": 43, "633 nm": 42, "650 nm": 46}, "permittivity_at_633_nm": {"ε1": -1.1, "ε2": 8.5}, "dip_in_reflectance": {"wavelength_nm": 610, "reflectance_percent": 40}, "interband_ε2": {"0.5 eV": 90, "0.75 eV": 51, "1 eV": 41, "1.25 eV": 18, "1.5 eV": 10, "2 eV": 8.4, "3 eV": 8.4, "5 eV": 7.1}, "plasmonic_quality_−ε1/ε2_at_633_nm": 0.13, "colour_CIELAB": {"L*": 71, "a*": -3, "b*": 4, "C*": 5}, "sunlight_absorbed_by_an_opaque_piece_percent": 41, "daylight_through_a_10_nm_film_percent": 37, "width_of_hyperbolic_range_eV": 0.0, "absorption_of_a_small_sphere_in_water_um2_per_um3": {"400 to 700 nm": 21, "700 to 1350 nm": 6.9}, "mean_interband_ε2_from_800_to_2500_nm": 38}, "ground_state": {"method": "r²SCAN", "program": "dft", "energy_above_hull_meV_per_atom": 62, "magnetic_order": "none"}, "notes_on_the_results": {"notes": ["The free electrons' plasma energy is 4.46 eV (3.6 across c and 5.8 along c). The plasmon is given for light polarised along c, where the crystal conducts best. That polarisation's ε₁ first rises through zero at 1.95 eV, but with an ε₂ of 7.2 that is too damped to count as a plasmon. The lowest zero that is sharp, or has little loss, is the plasmon at 15.03 eV.", "Up to 8 eV, the mean ε₂ of the transitions between bands has local peaks of 14 at 2.3 eV, 12 at 4.1 eV and 9.5 at 6.0 eV. For light polarised along c, the ε₂ of the transitions between bands is already over 1 at 0.3 eV, the lowest energy that is looked at, so no onset is given. A clear window, in which it stays under 1 just above the plasmon, is looked for only where the plasmon lies under 5 eV.", "At 633 nm, by axis, ε is −1.7 + 9.1i across c and 0.28 + 7.3i along c. Depending on the polarisation, it reflects 45% across c and 36% along c, a contrast of 9 points.", "Between 0.5 and 5 eV, a small sphere of it in water absorbs with its most prominent peak at 1.90 eV, where its cross-section for each volume is 24 μm² per μm³ and ε is −2.7 + 6.8i for the polarisation that absorbs most. By 5 eV that cross-section has risen further, to 59. The sphere's plasmon needs ε₁ near −3.5 and a small ε₂.", "From 2.33 eV to 4.33 eV, ε₁ is negative for one polarisation and positive for another, and that is the widest of several such stretches. But to count as hyperbolic it has to be larger in size than ε₂ in both, and no such range is 0.05 eV wide. Within that stretch it comes nearest at 2.73 eV, where ε is 3.8 + 6.1i across c and −7.2 + 12i along c."]}, "run_times": {"this_property": ["r²SCAN single point with independent-particle optics (6 atoms, 704 k-points, 89 bands, k·p interpolation between the k-points): 40 s on 4 vCPUs (AMD EPYC)."]}}